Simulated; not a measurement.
{"formula": "CaSe", "space_group": "Fm-3m", "property": "point defect", "of": {"defect": "Se vacancy"}, "method": {"name": "r²SCAN+rVV10 supercell at one k-point, searched from several starting structures in PBEsol, corrected for its size, and set against HSE06's band edges", "program": "VASP 6.6.1, with our DFT code for the band edges and the permittivity, and pydefect 0.10.1 for the correction", "known_error": "Seven anion vacancies' levels were 0.6 eV from measured ones on average; formation energies were 0.5 eV off for Schottky and Frenkel pairs, nearly all in halides, and a like calculation of neutral oxygen vacancies was 0.8 eV off."}, "notes": ["Charges from +2 to 0 were calculated, in a supercell of 54 atoms whose images lie 12.5 Å apart. There, at one mean-value k-point, away from Γ, VASP relaxed seven defect structures with PBEsol, and then, with r²SCAN+rVV10, the best at each charge that the defect held. A relaxation stops, often at its first step in the second functional, once it is predicted to gain under 4 meV more in the first or 8 meV in the second, and that gain is counted. One that runs out of steps may have up to 50 meV left. The size correction (after Kumagai and Oba) uses a static permittivity of 10.8.", "The remaining notes are on the crystal's structure and ground state.", "The gap in r²SCAN+rVV10 is typically 20 to 30% too narrow, by our tests."], "caution": "Some of these results are doubtful; see the notes after them.", "values": {"host_band_gap_eV": 2.97, "stable_charges": [2, 1, 0], "further_charges_may_be_stable": true, "transition_levels": [{"charges": "+2/+1", "above_valence_band_eV": 1.19, "below_conduction_band_eV": 1.77}, {"charges": "+1/0", "above_valence_band_eV": 2.31, "below_conduction_band_eV": 0.65}], "formation_energy_with_fermi_level_at_valence_band_top_eV": {"+2": -2.97, "+1": -1.78, "0": 0.54}, "formation_energy_with_fermi_level_in_mid_gap_eV": -0.29, "growth_for_these_energies": {"favours_the_defect": "most", "chemical_potentials_from_elements_at_0_K_eV": {"Se": -4.67}, "in_equilibrium_with": ["elemental Ca"]}, "opposite_growth": {"chemical_potentials_from_elements_at_0_K_eV": {"Se": 0.0}, "in_equilibrium_with": ["elemental Se"], "adds_to_formation_energy_eV": 4.67}, "unpaired_electrons": {"+2": 0, "+1": 1, "0": 0}, "capture_of_a_carrier": {"charge_before": 2, "captures": "electron", "zero_phonon_line_eV": 1.77, "relaxation_energy_eV": 0.44, "mean_phonon_energy_meV": 25, "huang_rhys_factor": 17.2, "classical_barrier_to_nonradiative_capture_eV": 1.02, "emission_peak_if_radiative_eV": 1.33, "emission_width_at_300_K_eV": 0.37}}, "structure": {"cell": {"a": 5.908}, "sites": [["Ca", "4a", 0, 0, 0], ["Se", "4b", 0.5, 0.5, 0.5]], "relaxed_in": "r²SCAN+rVV10", "starting_structure": "a measured one from the Crystallography Open Database"}, "ground_state": {"method": "r²SCAN+rVV10", "program": "our DFT code", "energy_above_hull_meV_per_atom": 0, "magnetic_order": "none"}, "notes_on_the_results": {"notes": ["Aligned by the mean electrostatic potential, HSE06's valence-band top lies 0.29 eV below r²SCAN+rVV10's, and its conduction-band bottom 0.22 eV above r²SCAN+rVV10's, whose gap is 2.45 eV with the supercell's settings. Unless it is said below, a deep level stays put while those edges move, so its depth changes by that edge's shift.", "At a charge of +2, its 6 nearest Ca (at first 2.95 Å away) move about 0.2 Å outwards. At a charge of +1, with one unpaired electron and 67% of the atoms' spin on six Ca and two Se, its 6 nearest Ca (at first 2.95 Å away) move about 0.05 Å outwards. At a charge of 0, its 6 nearest Ca (at first 2.95 Å away) move by under 0.05 Å on average.", "At a charge of +2 the defect can capture an electron from the conduction-band bottom, which frees 1.77 eV. The atoms then move, by 2.5 amu^½ Å in mass-weighted distance, and give 0.44 eV to phonons, so the emission peaks at 1.33 eV. Of that relaxation, 0.19 eV is the correction for the cell's size, mostly for the ions' polarisation beyond it. The motion and its forces are only those within the cell. By the forces that set off that motion, the phonons' mean energy is 25 meV, and so the Huang–Rhys factor is 17. That makes the band 0.25 eV wide at half its height in the cold, and 0.37 eV at 300 K. The two states' parabolas cross 1.0 eV up, which is the classical barrier to capture without light. Any error in HSE06's gap passes into these energies. Stiff modes rule the phonons' mean energy, so the Huang–Rhys factor is a lower bound. In our tests in GaN, this method's emission peaks were 0.15 to 0.9 eV too low.", "No run was made at a negative charge, since the search stops where PBEsol shows no level of the defect's own for more electrons, so such a state isn't ruled out.", "With the Fermi level less than 1.78 eV above the valence-band top its energy is below zero, so it would form until it had pushed the Fermi level back.", "HSE06 often makes so wide a gap too narrow, by a few tenths of an eV or, in the widest, by over 2 eV, so levels may lie further from one edge or both than is given, and one just inside the true gap may be missed. The edges' error also passes into the formation energies of charged states, and of those with a shallow or localised carrier."]}, "run_times": {"this_property": ["Our DFT code, r²SCAN single point, 2 runs (2 atoms): 4 s (6×6×6 k-mesh) and 4 s (9×9×9 k-mesh) on 4 vCPUs (AMD EPYC).", "Our DFT code, r²SCAN single point with band energies, 2 runs (2 atoms, 6×6×6 k-mesh): 4 s (bands at 46 k-points) and 4 s (bands at 6 k-points) on 4 vCPUs (AMD EPYC).", "Our DFT code, HSE06 single point (2 atoms, 6×6×6 k-mesh): 4 s on 16 vCPUs (AMD EPYC).", "Our DFT code, r²SCAN single point with band energies (2 atoms, 7×7×7 k-mesh, bands at 4 k-points): 4 s on 4 vCPUs (AMD EPYC).", "Our DFT code, r²SCAN DFPT Γ-point phonons, permittivity and Born charges with their ground state (2 atoms, 6×6×6 k-mesh, further k-points of its own for the field's response): 11 s on 4 vCPUs (AMD EPYC).", "pydefect, finite-size charge corrections, 8 runs: 2 to 3 s each on 4 vCPUs (AMD EPYC), summing to 21 s.", "Its runs, timed or not, include those on the perfect crystal, and any on an element, but not those behind its hull of competing phases."]}}